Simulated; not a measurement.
{"material": "amorphous ZrO₂", "defect": "interstitial Li", "method": "These results are calculated by density functional theory, in the hybrid HSE06 unless a key names another functional. The film is modelled by 6 periodic cells, with no surface, which were chosen from 12 for a low energy and a wide gap. First the learned potential PET-MAD-S 1.6 quenched them from the melt at about 70 K/ps, with springs to keep hot anions from pairing. r²SCAN then aged each by keeping whichever of over 100 local disturbances lowered it, and r²SCAN+rVV10 relaxed it to zero stress. Plain r²SCAN then relaxed its atoms once more. Each site is a random hollow of a cell. The film only relaxes about the defect, and isn't melted or annealed with it, so an impurity that was there during growth may be bonded otherwise. The search can move the defect by a bond or more, and to another place at each charge. Our plane-wave PAW DFT code relaxed each charge at fixed volume and spin, first in r²SCAN (500 eV) from distorted starts and from the neighbouring charges' structures, and then in HSE06 (450 eV) from the best of those, at Γ. Spin–orbit coupling and zero-point motion are left out. Charged cells have Kumagai and Oba's correction, and vertical levels that of Gake et al., both in our own code, with the film's dielectric constants from perturbation theory in r²SCAN, at Γ in one to three of its cells.", "known_error": "In our tests, mostly on vacancies, H and main-group guests in oxides and nitrides, a site's thermodynamic level in HSE06 moved by 0.05 eV in VASP at the same structures (root mean square), by 0.2 in a cell four times as large, and by 0.2 with 60% more starts, which moved a mean of six sites by 0.1. Most hardly moved, and a few by 1 eV or more. Those starts moved HSE06's vertical levels by 0.4 eV, and formation energies in both HSE06 and r²SCAN by 0.2, apart from two sites in Si₃N₄. Where we compared them, HSE06's gaps of such cells lay from about 1.5 eV under measured ones (SiO₂ and AlN) to about 1 over (Nb₂O₅), so whether a level near an edge is in a real film's gap isn't settled.", "check_against_measurements": "In HSE06, eleven vertical levels in amorphous oxides were 0.9 eV from measured absorption, photoemission and detrapping energies (root mean square), which misses our bar of 0.6, though an absorption also has the attraction that these leave out. The error in a change was 1.2 eV, against 2.1 for predicting none. HSE06's thermodynamic levels in two silicate glasses failed against redox potentials in melts: under 80% of pairs were in order, and changes were worse than predicting none. A melt compensates each charge and these cells don't, and the errors follow the defect's charge, by about 1 eV for each unit.", "definitions": "A level is the Fermi level at which two relaxed charges are equal in energy, whatever barrier lies between them. A vertical level keeps the atoms of its first charge, and has no attraction between electron and hole. Each method's edges are its own highest filled and lowest empty levels of the same cell with nothing added. They can be tail states, and they and the film's own traps can lie on the miscoordinated atoms that a fast quench leaves. U is the level at which a charge gains an electron less that at which it loses one. It is given only at sites where every carrier is on or beside the defect, and the spin on the Li changes in both steps with no bond between anions made or broken, so its mean needn't be the difference of the mean levels. A carrier counts as spread if under about half of it lies in a sphere of 15 atoms' volume. So small a cell can't hold a shallow, hydrogen-like state. A state with no unpaired electron is spin-restricted. Each method has its own state of each charge, which is the lowest that it found, except that one with a spread carrier has to be 0.7 eV lower to count, and one with a carrier trapped elsewhere 0.5 eV. Charges that weren't tried can be lower, as the film itself can trap further carriers. A bond is any contact within 0.45 Å of the covalent radii's sum that no third atom bridges at over 80°. Formation energies have the Fermi level at the method's own valence edge, and exchange atoms with bcc Li. They leave out what the glass itself gained, where undoing the defect shows a gain. If the Li held all the change, its formal valence would be the charge. An atom's spin or share is that in its Voronoi cell.", "charges_tried": ["+1", "0"], "site": "1 of 6", "place_angstrom": [5.57, 0.06, 5.38], "the_host_cells_atoms_by_number_of_bonds_in_r2scan": {"O": {"2": 1, "3": 48, "4": 23}, "Zr": {"5": 1, "6": 12, "7": 23}}, "structure_before_relaxing_made_from_the_r2scan_host": {"lattice_angstrom": [[10.781, -0.243, 0.271], [-0.239, 11.402, 0.036], [0.272, 0.034, 10.858]], "positions_angstrom": {"O1": [11.08, 0.84, 10.55], "O2": [0.97, 1.37, 7.25], "O3": [10.12, 6.13, 8.56], "O4": [5.57, 4.63, 1.1], "O5": [1.54, 9.35, 1.35], "O6": [9.0, 8.12, 9.72], "O7": [5.75, 11.24, 7.45], "O8": [2.54, 5.81, 5.42], "O9": [9.94, 6.13, 0.72], "O10": [10.01, 3.56, 1.99], "O11": [0.52, 10.02, 9.43], "O12": [8.1, 4.27, 5.64], "O13": [11.04, 8.69, 3.85], "O14": [5.45, 4.95, 3.89], "O15": [10.36, 9.97, 7.36], "O16": [4.99, 7.62, 0.93], "O17": [-0.52, 7.84, 6.15], "O18": [5.62, 1.86, 1.36], "O19": [8.41, 4.07, 10.84], "O20": [6.07, 11.73, 3.92], "O21": [2.15, 5.17, 8.2], "O22": [10.06, 2.67, 4.63], "O23": [7.68, 6.67, 6.72], "O24": [0.89, 3.88, 10.21], "O25": [4.41, 1.62, 6.08], "O26": [2.54, 5.73, 0.32], "O27": [3.29, 10.88, 4.7], "O28": [9.12, -0.2, 4.6], "O29": [1.23, 0.35, 2.14], "O30": [2.76, -0.11, 10.47], "O31": [3.28, 3.02, 0.6], "O32": [5.83, 7.79, 3.59], "O33": [5.27, 1.02, 9.83], "O34": [-0.43, 5.56, 4.37], "O35": [0.93, 6.89, 2.11], "O36": [8.14, 5.87, 2.97], "O37": [4.39, 6.22, 8.71], "O38": [1.71, 8.08, 8.19], "O39": [9.53, 9.22, 1.45], "O40": [6.79, 6.54, 9.44], "O41": [3.18, 8.34, 5.77], "O42": [7.19, 1.91, 5.92], "O43": [7.02, 2.24, 8.62], "O44": [8.09, 4.61, 8.17], "O45": [1.83, 4.36, 2.76], "O46": [7.95, 9.43, 6.35], "O47": [5.34, 3.95, 9.29], "O48": [3.11, 2.7, 8.68], "O49": [8.62, 0.52, 7.54], "O50": [9.14, 12.41, 2.06], "O51": [3.34, 8.42, 10.37], "O52": [5.46, 3.86, 6.73], "O53": [7.6, 7.27, 0.99], "O54": [1.35, 13.51, 4.16], "O55": [4.26, 8.84, 8.1], "O56": [7.71, 1.47, 0.09], "O57": [8.6, 8.17, 4.15], "O58": [2.2, 3.26, 6.22], "O59": [4.01, -0.4, 2.04], "O60": [6.9, -1.09, 1.78], "O61": [2.76, 11.06, 7.49], "O62": [4.19, 2.66, 3.62], "O63": [8.66, 10.75, 9.94], "O64": [9.89, 2.33, 8.91], "O65": [3.8, 6.16, 2.57], "O66": [6.35, 9.64, 9.93], "O67": [5.17, 6.74, 6.21], "O68": [7.3, 2.79, 3.3], "O69": [0.91, -0.24, 4.74], "O70": [3.38, 8.62, 3.16], "O71": [10.54, 3.9, 6.92], "O72": [5.75, 9.67, 5.21], "Zr73": [6.19, 6.28, 2.16], "Zr74": [4.95, 2.17, 7.93], "Zr75": [7.76, 9.18, 0.33], "Zr76": [7.16, 0.15, 9.12], "Zr77": [3.02, 6.83, 7.28], "Zr78": [8.75, 6.02, 10.06], "Zr79": [9.77, 7.43, 2.54], "Zr80": [0.27, 10.77, 0.55], "Zr81": [10.62, 0.96, 3.77], "Zr82": [2.57, 9.82, 9.11], "Zr83": [2.13, -1.22, 3.24], "Zr84": [5.73, 3.05, 4.8], "Zr85": [5.13, 9.99, 3.16], "Zr86": [10.4, 0.12, 8.64], "Zr87": [6.22, 5.5, 7.68], "Zr88": [3.86, 4.08, 2.33], "Zr89": [1.07, 3.33, 8.03], "Zr90": [9.64, 2.4, 0.26], "Zr91": [5.27, 7.92, 9.79], "Zr92": [7.38, -0.11, 5.74], "Zr93": [3.96, 6.89, 4.46], "Zr94": [7.01, 7.96, 5.35], "Zr95": [8.51, 2.8, 7.26], "Zr96": [2.76, 7.63, 1.37], "Zr97": [10.51, 8.19, 8.39], "Zr98": [3.4, 4.5, 9.7], "Zr99": [1.14, 4.1, 4.72], "Zr100": [0.68, 5.1, 1.08], "Zr101": [4.07, 1.07, 11.47], "Zr102": [4.12, 10.05, 6.43], "Zr103": [8.82, 4.11, 3.72], "Zr104": [6.63, 3.13, 10.69], "Zr105": [2.4, 1.22, 5.74], "Zr106": [7.3, 1.0, 2.21], "Zr107": [9.49, 5.68, 6.56], "Zr108": [9.9, 9.42, 5.4], "Li109": [5.57, 0.06, 5.38]}}, "gap_in_hse06_ev": 5.28, "gap_in_r2scan_ev": 4.11, "levels": [{"charges": "+1/0", "above_valence_edge_in_hse06_ev": 4.79, "below_conduction_edge_in_hse06_ev": 0.49, "above_valence_edge_in_r2scan_ev": 3.92, "notes_on_hse06": ["Here a carrier lies mainly on the film's atoms beyond the defect's first neighbours at charge 0, in a trap that the film has anyway or that the defect made."]}], "states_in_hse06": [{"charge": "+1", "unpaired_electrons": 0, "lowest_of_the_charges_tried_at_fermi_levels": "below 4.79 eV", "formation_energy_in_r2scan_ev": -4.57, "correction_included_in_hse06_ev": 0.14, "bonds_of_the_added_Li": "O at 1.90, O at 1.96, O at 1.98, O at 2.23, O at 2.37 Å", "unpaired_electrons_tried_in_either_method": [0], "starts": {"HSE06": 2, "r²SCAN": 7}, "largest_force_ev_per_angstrom": 0.017, "relaxed_positions_of_atoms_that_moved_over_0.15_angstrom": {"O14": [5.82, 5.3, 4.06], "O22": [10.19, 2.7, 4.55], "O25": [4.29, 1.51, 6.17], "O26": [2.63, 5.62, 0.4], "O36": [8.32, 5.89, 2.9], "O61": [2.65, 10.93, 7.45], "O62": [4.43, 2.96, 3.69], "Zr84": [6.03, 3.44, 4.82], "Zr103": [8.96, 4.14, 3.67], "Zr105": [2.31, 1.15, 5.88], "Li109": [4.41, 1.07, 3.85]}}, {"charge": "0", "unpaired_electrons": 1, "carriers": "some trapped elsewhere in the film", "lowest_of_the_charges_tried_at_fermi_levels": "above 4.79 eV", "formation_energy_in_r2scan_ev": -0.65, "bonds_of_the_added_Li": "O at 1.91, O at 1.97, O at 1.99, O at 2.27, O at 2.35 Å", "atoms_with_most_spin": [{"atom": "Zr93", "spin": 0.34, "from_the_added_atom_angstrom": 5.6, "bonds": "O at 2.08, O at 2.09, O at 2.12, O at 2.15, O at 2.25, O at 2.33, O at 2.48 Å"}, {"atom": "Zr77", "spin": 0.27, "from_the_added_atom_angstrom": 6.7, "bonds": "O at 2.09, O at 2.13, O at 2.14, O at 2.14, O at 2.16, O at 2.24, O at 2.70 Å"}], "unpaired_electrons_tried_in_either_method": [1], "starts": {"HSE06": 3, "r²SCAN": 15}, "largest_force_ev_per_angstrom": 0.035, "relaxed_positions_of_atoms_that_moved_over_0.15_angstrom": {"O14": [5.88, 5.37, 4.11], "O22": [10.19, 2.7, 4.54], "O25": [4.28, 1.49, 6.17], "O26": [2.63, 5.61, 0.41], "O32": [5.88, 7.92, 3.5], "O36": [8.33, 5.89, 2.89], "O61": [2.62, 10.94, 7.45], "O62": [4.44, 3.02, 3.7], "O67": [5.16, 6.85, 6.34], "Zr77": [3.07, 6.79, 7.14], "Zr84": [6.06, 3.48, 4.81], "Zr88": [3.77, 4.1, 2.19], "Zr103": [8.97, 4.14, 3.66], "Zr105": [2.3, 1.15, 5.87], "Li109": [4.42, 1.11, 3.85]}}]}